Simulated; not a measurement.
{"formula": "BaPt5Sn2", "space_group": "Immm", "property": "optical response and colour of a metal", "method": {"name": "r²SCAN", "program": "dft", "known_error": "In our tests on 21 metals, its reflectance near 633 nm missed the measured one by 4 percentage points in the median, but by 19 to 28 in copper, TiN and AuAl₂, and in an earlier test by 38 in VN."}, "notes": ["The spectrum is that of independent particles, without local fields or spin–orbit coupling. The free electrons' damping isn't calculated, but taken as 0.1 eV. The transitions between bands are smeared by 0.1 eV, and their lifetimes, which would smooth peaks and dips, are left out.", "A reflectance is a flat surface's at normal incidence, and the colour is that of its mirror reflection in daylight. They and ε are means over polarisations. The film is free-standing and has that mean ε, and the sunlight is AM1.5G. The sphere is far smaller than the wavelength, and a value for a range is a mean over photon energy.", "The lowest plasmon is taken as the first energy at which ε₁ rises through zero with an ε₂ under 2, or under 5 if that zero is sharp. The strongest peak of energy loss can lie far higher. Over 8 eV ε₁ often grazes zero, so the plasmon can be many eV wide, and another zero could have counted. Its energy hasn't been tested against measurement."], "structure": {"cell": {"a": 4.149, "b": 7.384, "c": 10.7}, "sites": [["Ba", "2a", 0, 0, 0], ["Pt", "2d", 0.5, 0, 0.5], ["Pt", "8l", 0, 0.189, 0.3649], ["Sn", "4j", 0.5, 0, 0.2539]], "relaxed_in": "r²SCAN", "starting_structure": "a guess, made by putting other elements into a known structure and scaling its cell"}, "values": {"unscreened_plasma_energy_of_free_electrons_eV": 3.79, "least_unscreened_plasma_energy_over_polarisations_eV": 3.42, "polarisation_of_plasmon_and_onset": "along b", "lowest_plasmon_eV": 13.02, "interband_onset_eV": null, "reflectance_percent": {"450 nm": 53, "550 nm": 62, "633 nm": 61, "650 nm": 61}, "permittivity_at_633_nm": {"ε1": -6.2, "ε2": 23}, "interband_ε2": {"0.5 eV": 78, "0.75 eV": 46, "1 eV": 33, "1.25 eV": 27, "1.5 eV": 26, "2 eV": 22, "3 eV": 8.6, "5 eV": 6.3}, "plasmonic_quality_−ε1/ε2_at_633_nm": 0.26, "colour_CIELAB": {"L*": 83, "a*": -3, "b*": 7, "C*": 8}, "sunlight_absorbed_by_an_opaque_piece_percent": 39, "daylight_through_a_10_nm_film_percent": 24, "width_of_hyperbolic_range_eV": 0.0, "absorption_of_a_small_sphere_in_water_um2_per_um3": {"400 to 700 nm": 21, "700 to 1350 nm": 5.1}, "mean_interband_ε2_from_800_to_2500_nm": 39}, "ground_state": {"method": "r²SCAN", "program": "dft", "energy_above_hull_meV_per_atom": 124, "magnetic_order": "none"}, "notes_on_the_results": {"notes": ["The free electrons' plasma energy is 3.79 eV (3.4 along a, 4.4 along b and 3.5 along c). The plasmon is given for light polarised along b, where the crystal conducts best. That polarisation's ε₁ first rises through zero at 1.36 eV, but with an ε₂ of 21 that is too damped to count as a plasmon. The lowest zero that is sharp, or has little loss, is the plasmon at 13.02 eV.", "For light polarised along b, the ε₂ of the transitions between bands is already over 1 at 0.3 eV, the lowest energy that is looked at, so no onset is given. A clear window, in which it stays under 1 just above the plasmon, is looked for only where the plasmon lies under 5 eV.", "At 633 nm, depending on the polarisation, it reflects 58% along a, 61% along b and 65% along c, a contrast of 7 points.", "The absorption of a small sphere of it in water has no strong, clear peak between 0.5 and 5 eV, but rises to 59 μm² per μm³ by 5 eV. The sphere's plasmon needs ε₁ near −3.5 and a small ε₂.", "From 6.33 eV to 8 eV, the highest that is looked at, ε₁ is negative for one polarisation and positive for another, and that is the widest of several such stretches. But to count as hyperbolic it has to be larger in size than ε₂ in both, and no such range is 0.05 eV wide. Within that stretch it comes nearest at 7.68 eV, where ε is 0.57 + 4.5i along a, −0.60 + 5.2i along b and 0.92 + 4.4i along c."]}, "run_times": {"this_property": ["r²SCAN single point with independent-particle optics (8 atoms, 384 k-points, 96-point k-mesh for the optics, 144 bands, k·p interpolation between the k-points): 84 s on 4 vCPUs (AMD EPYC)."]}}